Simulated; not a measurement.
{"material": "amorphous SiO₂/largely crystalline HfO₂ with an oxide layer of 75% La and 25% P", "family": "dipole layers between amorphous silica and largely crystalline hafnia", "design": {"dopant": "La", "codopant": "P", "share": 25}, "added_cations_1e14_per_cm2": {"La": 5.44, "P": 1.81}, "method": "Learned potentials made this structure. NEP89 quenched the two films, and PET-MAD relaxed them, and then, with every mass set to 25 u, melted the middle of the stack at 5000 K, held it at 3200 K for 4.5 ps, cooled it to 1400 K in 9 ps and then to 100 K, and relaxed it. r²SCAN at 500 eV (PAW, Γ point, dipole correction) then relaxed it for up to 12 steps, towards 0.12 eV/Å. Atoms tagged 0 stayed where the potentials put them, and those tagged 2 moved as one body. The undoped stacks' and crystalline oxides' values were calculated beforehand in the DFT code, with the same PAW files. A threshold shift is the vacuum step of a blank, which is the same stack with a layer of HfO₂, less this stack's. In trials with P alone, no chain of bonds joined the silica to the hafnia in 3 of 16 cells. The shift of such a cell is that of two separate faces with the oxide between them, and not of a bonded gate stack.", "check_against_measurements": "This method missed its check: for six elements, differences between mean shifts were 0.32 V off, where 0.25 was allowed and predicting no change gives 0.44. That supports a large change's direction, and not its size. The other quantities are unchecked. No measured shift was compared for P.", "limits": "There is no silicon channel, gate metal or fixed charge, and the layer was put at the interface by hand. The potentials have no explicit long-range electrostatics. PET-MAD's energies favour large dipoles more than r²SCAN's do, so it probably exaggerates differences between layers. The slab's free faces can set its gap. The melt's height is fixed by an assumed volume for each oxide, which the added thickness mostly repeats.", "note": "This is one small glass. Its step scatters from glass to glass by 0.6 to 1.2 V, depending on the layer, so only the mean of many is a prediction. A state's shares are as the DFT code divides it among the atoms, and another division would give other shares.", "zero_of_the_shifts": "The blank only adds HfO₂ to HfO₂, which should shift nothing, yet its vacuum step lies 0.26 ± 0.05 V from that of the stack with no layer, for an unknown cause. So the zero of these shifts is unsure by about that much, and those from the blank were mostly more negative than the measured ones.", "threshold_shift_of_all_cells_V": {"mean": -0.515, "standard_error": 0.074, "cells": 128, "mean_from_the_stack_with_no_layer": -0.25}, "r2SCAN": {"vacuum_step_hafnia_less_silica_eV": -0.642, "slab_gap_eV": 3.831, "highest_filled_state_shares": {"O": 0.94, "Si": 0.0, "Hf": 0.02, "P": 0.0, "La": 0.04}, "lowest_empty_state_shares": {"O": 0.4, "Si": 0.0, "Hf": 0.59, "P": 0.0, "La": 0.01}, "threshold_shift_V": -0.966, "largest_force_left_eV_per_angstrom": 0.098, "dopants": {"La": {"effective_coordination_number": 5.27, "oxygen_bond_angstrom": 2.418, "share_of_its_oxygens_on_Si": 0.18, "share_of_its_oxygens_on_Hf": 0.64}, "P": {"effective_coordination_number": 3.94, "oxygen_bond_angstrom": 1.543, "share_of_its_oxygens_on_Si": 0.0, "share_of_its_oxygens_on_Hf": 0.5}}, "Si_O_Si_bridges": 46, "oxygens_on_one_Si": 4, "O_O_bonds": 0}, "structure_from_the_learned_potentials": {"cell_angstrom": [10.5, 10.5, 30.0], "elements": "O O O Si O Si O Si O O O Si Si O Si O Si O O Si O O O Si Si O O O Si Si O Si O Si O Si O Si O Si O O Si O Si O O O O Si O O O O O O O O O O Si O Si O Si O O O O O Si O Hf Hf O Hf O O O O O O Hf O Hf Hf O Hf O Hf O O O O O Hf Hf Hf O O Hf O Hf O O O O Hf Hf O O O Hf O O O Hf O O Hf O O O Hf O O O O O O Hf O Hf O O O Hf O O Hf O O Hf O O O O O O P La La La La O O O La P O O O La O O O", "tags": "1110100110100011111010010000001110010101011001001011010100111100100011102221121221221211112211121112121211212121221211222122212121112122121212211111111111111111111111", "positions_angstrom": [[2.524, 5.82, 10.042], [4.096, 1.938, 12.025], [4.441, 0.356, 9.945], [3.048, 6.274, 8.617], [5.86, 6.082, 10.08], [3.704, 4.766, 6.151], [3.866, 1.414, 7.662], [4.449, 0.412, 11.57], [0.618, 8.948, 12.202], [5.513, 8.206, 5.537], [6.793, 5.193, 12.327], [8.765, 9.824, 6.47], [5.03, 0.634, 8.479], [2.208, 0.648, 5.713], [2.176, 8.911, 11.65], [5.919, 10.294, 11.981], [5.667, 7.368, 9.146], [8.32, 8.871, 11.712], [8.496, 1.668, 10.05], [8.962, 6.721, 6.661], [3.787, 4.2, 16.357], [8.94, 5.704, 7.94], [10.147, 10.12, 5.625], [2.391, 5.896, 11.649], [7.987, 1.631, 8.456], [7.657, 6.452, 5.69], [0.04, 3.918, 9.098], [5.44, 9.821, 7.587], [5.764, 9.775, 5.98], [8.961, 4.293, 8.737], [3.288, 9.959, 12.255], [6.692, 8.898, 11.572], [1.005, 1.348, 9.323], [3.611, 1.467, 6.062], [2.461, 5.691, 5.548], [6.673, 6.443, 13.436], [8.666, 0.412, 7.659], [9.15, 1.961, 11.533], [1.766, 6.825, 7.795], [0.944, 10.225, 9.259], [6.324, 6.992, 7.734], [7.956, 4.442, 10.06], [3.829, 3.382, 11.279], [6.371, 1.542, 8.529], [6.106, 6.777, 6.129], [9.574, 0.539, 12.234], [8.414, 3.063, 7.807], [5.112, 5.533, 5.726], [2.064, 9.382, 10.096], [1.471, 6.856, 6.186], [6.3, 8.591, 10.01], [10.045, 9.738, 9.94], [4.819, 0.511, 5.385], [3.421, 4.7, 12.178], [8.879, 8.308, 7.066], [5.318, 3.67, 10.635], [3.632, 4.993, 7.772], [3.628, 3.132, 5.739], [5.674, 6.346, 14.686], [0.088, 2.763, 11.342], [9.759, 9.591, 11.53], [6.154, 7.758, 12.577], [1.202, 9.896, 6.132], [1.726, 8.403, 5.652], [6.496, 4.794, 10.774], [1.096, 9.805, 7.736], [4.09, 7.516, 8.815], [7.354, 10.024, 5.653], [8.437, 2.778, 12.7], [2.531, 3.17, 10.278], [0.964, 2.844, 9.969], [10.402, 6.494, 5.919], [4.14, 9.384, 24.181], [9.397, 9.38, 24.193], [5.287, 0.631, 24.615], [2.768, 9.154, 20.503], [1.898, 9.442, 18.718], [0.361, 2.379, 22.797], [4.438, 8.56, 17.566], [5.613, 5.883, 22.796], [5.283, 4.134, 24.61], [1.605, 7.566, 20.989], [4.136, 5.881, 24.18], [8.143, 2.38, 22.61], [3.411, 10.389, 17.457], [1.478, 0.631, 23.079], [8.476, 3.844, 16.192], [7.899, 5.782, 20.42], [1.882, 0.562, 20.913], [5.67, 8.802, 19.215], [0.364, 9.381, 22.798], [8.138, 5.883, 22.61], [6.574, 8.975, 15.759], [10.022, 7.031, 16.432], [1.85, 4.31, 20.923], [1.473, 7.63, 23.075], [8.988, 3.629, 18.027], [2.57, 2.437, 20.172], [6.916, 7.568, 20.875], [2.847, 0.636, 24.554], [1.018, 8.071, 17.191], [0.04, 7.626, 24.608], [0.625, 5.81, 19.97], [5.283, 7.632, 24.612], [6.512, 4.456, 21.014], [6.844, 10.32, 20.226], [8.101, 0.632, 24.572], [5.947, 1.508, 19.308], [4.138, 2.381, 24.183], [1.615, 6.676, 18.494], [2.886, 5.878, 22.592], [4.694, 0.101, 15.735], [1.474, 4.129, 23.076], [2.892, 9.392, 22.593], [4.557, 2.372, 20.379], [5.618, 9.384, 22.802], [9.272, 2.342, 20.824], [9.454, 4.392, 20.656], [2.844, 4.133, 24.549], [9.395, 2.377, 24.193], [0.358, 5.878, 22.793], [9.56, 0.336, 20.378], [8.098, 7.632, 24.566], [6.728, 4.132, 23.092], [0.04, 4.128, 24.611], [7.451, 8.242, 18.459], [2.891, 2.379, 22.592], [9.904, 1.708, 17.372], [2.844, 7.633, 24.544], [7.84, 2.418, 19.419], [8.644, 8.992, 19.924], [0.258, 3.734, 14.686], [9.392, 5.878, 24.192], [7.943, 5.316, 18.488], [8.097, 4.131, 24.566], [8.147, 9.389, 22.61], [0.42, 0.582, 18.734], [0.044, 0.628, 24.613], [9.54, 7.127, 20.226], [6.733, 0.633, 23.096], [9.929, 9.301, 18.327], [5.617, 2.382, 22.802], [6.728, 7.632, 23.093], [0.416, 2.395, 19.776], [0.171, 4.628, 18.277], [7.137, 0.929, 15.462], [4.308, 10.386, 19.462], [2.243, 6.989, 15.854], [2.832, 7.458, 12.026], [6.219, 10.423, 16.105], [4.127, 8.015, 15.227], [9.242, 1.961, 15.103], [7.809, 6.768, 16.519], [1.512, 4.865, 16.352], [8.17, 6.533, 14.029], [6.191, 0.16, 17.672], [5.168, 5.331, 18.217], [9.607, 4.874, 13.115], [4.427, 4.081, 17.723], [2.344, 1.452, 18.3], [5.313, 2.805, 17.815], [3.232, 3.977, 18.773], [4.311, 5.462, 20.534], [2.06, 9.637, 16.228], [0.91, 5.687, 12.131], [4.298, 7.82, 20.325]]}, "structure_after_r2SCAN": {"cell_angstrom": [10.5, 10.5, 30.0], "elements": "O O O Si O Si O Si O O O Si Si O Si O Si O O Si O O O Si Si O O O Si Si O Si O Si O Si O Si O Si O O Si O Si O O O O Si O O O O O O O O O O Si O Si O Si O O O O O Si O Hf Hf O Hf O O O O O O Hf O Hf Hf O Hf O Hf O O O O O Hf Hf Hf O O Hf O Hf O O O O Hf Hf O O O Hf O O O Hf O O Hf O O O Hf O O O O O O Hf O Hf O O O Hf O O Hf O O Hf O O O O O O P La La La La O O O La P O O O La O O O", "tags": "1110100110100011111010010000001110010101011001001011010100111100100011102221121221221211112211121112121211212121221211222122212121112122121212211111111111111111111111", "positions_angstrom": [[2.502, 5.81, 10.027], [4.086, 1.892, 12.018], [4.437, 0.327, 9.935], [3.048, 6.274, 8.617], [5.807, 6.004, 10.016], [3.704, 4.766, 6.151], [3.866, 1.414, 7.662], [4.43, 0.363, 11.566], [0.584, 8.918, 12.202], [5.513, 8.206, 5.537], [6.717, 5.048, 12.227], [8.765, 9.824, 6.47], [5.03, 0.634, 8.479], [2.208, 0.648, 5.713], [2.141, 8.859, 11.645], [5.889, 10.22, 11.979], [5.659, 7.332, 9.146], [8.283, 8.812, 11.733], [8.494, 1.614, 10.02], [8.962, 6.721, 6.661], [3.685, 3.746, 15.997], [8.94, 5.704, 7.94], [10.147, 10.12, 5.625], [2.347, 5.82, 11.632], [7.987, 1.631, 8.456], [7.657, 6.452, 5.69], [0.04, 3.918, 9.098], [5.44, 9.821, 7.587], [5.764, 9.775, 5.98], [8.961, 4.293, 8.737], [3.254, 9.912, 12.215], [6.654, 8.823, 11.574], [0.971, 1.31, 9.338], [3.611, 1.467, 6.062], [2.461, 5.691, 5.548], [6.574, 6.288, 13.303], [8.666, 0.412, 7.659], [9.116, 1.915, 11.493], [1.766, 6.825, 7.795], [0.917, 10.187, 9.267], [6.324, 6.992, 7.734], [7.918, 4.399, 10.007], [3.813, 3.324, 11.256], [6.371, 1.542, 8.529], [6.106, 6.777, 6.129], [9.518, 0.49, 12.213], [8.414, 3.063, 7.807], [5.112, 5.533, 5.726], [2.024, 9.311, 10.085], [1.471, 6.856, 6.186], [6.318, 8.54, 9.996], [10.012, 9.687, 9.933], [4.819, 0.511, 5.385], [3.438, 4.666, 12.132], [8.879, 8.308, 7.066], [5.264, 3.579, 10.52], [3.632, 4.993, 7.772], [3.628, 3.132, 5.739], [5.563, 6.021, 14.507], [0.044, 2.716, 11.334], [9.718, 9.531, 11.521], [6.064, 7.633, 12.487], [1.202, 9.896, 6.132], [1.726, 8.403, 5.652], [6.439, 4.7, 10.682], [1.096, 9.805, 7.736], [4.09, 7.516, 8.815], [7.354, 10.024, 5.653], [8.311, 2.707, 12.6], [2.495, 3.13, 10.282], [0.932, 2.815, 9.973], [10.402, 6.494, 5.919], [3.797, 8.811, 23.861], [9.054, 8.806, 23.873], [4.944, 0.058, 24.295], [2.4, 8.612, 20.186], [1.552, 8.907, 18.395], [0.018, 1.806, 22.477], [4.12, 8.062, 17.307], [5.269, 5.31, 22.476], [4.94, 3.561, 24.29], [1.25, 7.014, 20.678], [3.793, 5.308, 23.861], [7.8, 1.806, 22.29], [3.088, 9.871, 17.168], [1.135, 0.058, 22.759], [8.164, 3.411, 15.894], [7.549, 5.227, 20.131], [1.524, 0.019, 20.592], [5.316, 8.308, 18.985], [0.02, 8.808, 22.478], [7.795, 5.31, 22.29], [6.273, 8.533, 15.53], [9.787, 6.445, 16.132], [1.532, 3.754, 20.576], [1.13, 7.057, 22.755], [8.656, 3.11, 17.73], [2.209, 1.886, 19.817], [6.554, 7.011, 20.573], [2.504, 0.063, 24.234], [0.772, 7.489, 16.878], [-0.303, 7.053, 24.288], [0.271, 5.271, 19.692], [4.939, 7.059, 24.292], [6.175, 3.872, 20.698], [6.484, 9.83, 20.005], [7.758, 0.059, 24.252], [5.626, 1.03, 19.052], [3.794, 1.808, 23.863], [1.325, 6.102, 18.22], [2.543, 5.305, 22.272], [4.371, -0.376, 15.456], [1.131, 3.556, 22.756], [2.548, 8.819, 22.274], [4.186, 1.911, 20.042], [5.275, 8.811, 22.482], [8.955, 1.799, 20.529], [9.12, 3.851, 20.378], [2.5, 3.56, 24.23], [9.052, 1.804, 23.873], [0.015, 5.305, 22.473], [9.218, -0.203, 20.066], [7.754, 7.059, 24.247], [6.385, 3.559, 22.772], [-0.303, 3.555, 24.291], [7.097, 7.78, 18.202], [2.547, 1.806, 22.272], [9.543, 1.184, 17.05], [2.501, 7.06, 24.224], [7.53, 1.884, 19.115], [8.321, 8.458, 19.656], [0.077, 3.29, 14.559], [9.049, 5.304, 23.872], [7.632, 4.798, 18.206], [7.754, 3.558, 24.246], [7.804, 8.816, 22.291], [0.044, 0.035, 18.398], [-0.299, 0.055, 24.294], [9.185, 6.585, 19.937], [6.389, 0.06, 22.776], [9.591, 8.736, 18.043], [5.274, 1.808, 22.483], [6.384, 7.059, 22.773], [0.065, 1.853, 19.434], [-0.175, 4.099, 18.025], [6.8, 0.481, 15.206], [3.946, 9.876, 19.196], [2.005, 6.418, 15.601], [2.762, 7.394, 12.055], [5.89, 9.973, 15.853], [3.847, 7.536, 14.97], [8.89, 1.558, 14.793], [7.531, 6.342, 16.328], [1.366, 4.282, 16.245], [8.057, 6.432, 13.893], [5.828, -0.305, 17.42], [4.891, 4.831, 17.985], [9.576, 4.74, 13.217], [4.203, 3.586, 17.403], [1.973, 0.914, 17.96], [5.08, 2.317, 17.53], [2.916, 3.442, 18.342], [3.939, 4.922, 20.213], [1.792, 9.075, 15.909], [0.881, 5.546, 12.114], [3.934, 7.287, 20.035]]}, "run_times": ["melt and quench of 2 cells with the learned potential PET-MAD, 64 runs (166 atoms): 2,518 to 6,995 s each on 4 vCPUs (AMD EPYC, Intel Xeon).", "r²SCAN relaxation, 128 runs (166 atoms): 120 to 967 s each on 16 vCPUs (AMD EPYC, Intel Xeon).", "HSE06 single point, 4 runs (166 atoms): 465 to 1,938 s each on 16 vCPUs (AMD EPYC, Intel Xeon)."]}